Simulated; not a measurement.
{"formula": "Nb6RuPd", "space_group": "Pm-3", "property": "surface energy and work function", "of": {"face": "(1 1 1)", "termination": "half a plane of Pd, with 3 Nb at 0.73 Å beneath it as cut"}, "method": {"name": "r²SCAN on a slab", "program": "dft", "known_error": "In our r²SCAN tests, work functions were 0.2 eV too low on average and up to 0.7 (37 faces of 16 crystals), and five elements' mean surface energies within 21% of measurement; compounds' are untested."}, "notes": ["The surface stress is rough: in our test on one face of a metal, it went from 0.8 to 1.9 N/m with the mesh and the thickness.", "The cut leaves half of one plane on each side, and a face that ends in a whole plane can have very different values.", "The cut breaks 32.5 Nb–Nb (2.55 to 3.16 Å), 13.0 Nb–Pd (2.89 Å) and 13.0 Nb–Ru (2.88 Å) bonds per nm², for the two new faces together.", "The slab is bare and stoichiometric. A learned potential (PET-OMat) chose its cut and starting positions, from which r²SCAN relaxed it. A reconstruction may have been missed, and no other thickness was tried."], "values": {"surface_energy_J_per_m2": 2.65, "work_function_eV": 3.68, "tensile_surface_stress_averaged_over_directions_N_per_m": 3.3, "outer_atoms_move_out_from_slab_middle_A": {"Pd": -0.3}}, "structure": {"cell": {"a": 5.159}, "sites": [["Nb", "6f", 0.2471, 0, 0.5], ["Ru", "1a", 0, 0, 0], ["Pd", "1b", 0.5, 0.5, 0.5]], "relaxed_in": "r²SCAN", "starting_structure": "a calculated one, made by putting other elements into a structure from the Materials Project or the Crystallography Open Database and relaxing it with the learned potential PET-OMat", "slab": {"atoms": 64, "thickness_A": 11.9, "surface_cell": {"a": 7.3, "b": 12.64, "gamma": 90.0}}}, "ground_state": {"method": "r²SCAN", "program": "dft", "energy_above_hull_meV_per_atom": 15, "magnetic_order": "none"}, "notes_on_the_results": {"notes": ["Another cut of this face gives 2.65 J/m², as the mean of its two sides."]}, "run_times": {"this_property": ["The learned potential PET-OMat, first guess at the structure, which DFT may not use (8 atoms): 10 s on 4 vCPUs (AMD EPYC).", "The learned potential PET-OMat, screening and relaxations of candidate slabs, 3 runs (at most 112 atoms): from 46 s (1 face) to 2.1 min (9 faces) on 16 vCPUs (AMD EPYC), summing to 3.7 min.", "r²SCAN relaxation in a fixed cell (24 atoms, 49 k-points, cell with vacuum, 6 steps): 2.0 min on 4 vCPUs (Intel Xeon 6975P-C).", "r²SCAN relaxation in a fixed cell, 4 runs (cell with vacuum): from 57 s (32 atoms, 25 k-points, 6 steps) to 2.0 min (48 atoms, 28 k-points, 7 steps) on 16 vCPUs, summing to 5.9 min.", "r²SCAN relaxation in a fixed cell (64 atoms, 15 k-points, cell with vacuum, 7 steps): 8 s on one H100 GPU.", "r²SCAN single point, 9 runs: from 42 s (8 atoms, 1,573 k-points) to 12 min (48 atoms, 66 k-points, cell with vacuum) on 4 vCPUs, summing to 31 min.", "r²SCAN single point, 3 runs (cell with vacuum): from 41 s (32 atoms, 64 k-points) to 3.2 min (64 atoms, 40 k-points) on 16 vCPUs, summing to 4.7 min.", "Together these used 6.0 vCPU-hours and 8 s of an H100.", "These runs were for 6 cuts of its faces together."]}}